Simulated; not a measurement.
{"formula": "SrIn2Sn2", "space_group": "P-3m1", "property": "optical response and colour of a metal", "method": {"name": "r²SCAN", "program": "dft", "known_error": "In our tests on 21 metals, its reflectance near 633 nm missed the measured one by 4 percentage points in the median, but by 19 to 28 in copper, TiN and AuAl₂, and in an earlier test by 38 in VN."}, "notes": ["The spectrum is that of independent particles, without local fields or spin–orbit coupling. The free electrons' damping isn't calculated, but taken as 0.1 eV. The transitions between bands are smeared by 0.1 eV, and their lifetimes, which would smooth peaks and dips, are left out.", "A reflectance is a flat surface's at normal incidence, and the colour is that of its mirror reflection in daylight. They and ε are means over polarisations. The film is free-standing and has that mean ε, and the sunlight is AM1.5G. The sphere is far smaller than the wavelength, and a value for a range is a mean over photon energy.", "The lowest plasmon is taken as the first energy at which ε₁ rises through zero with an ε₂ under 2, or under 5 if that zero is sharp. The strongest peak of energy loss can lie far higher. Over 8 eV ε₁ often grazes zero, so the plasmon can be many eV wide, and another zero could have counted. Its energy hasn't been tested against measurement.", "The remaining notes are on the crystal's structure and ground state.", "r²SCAN puts grey tin, the reference for Sn, about 0.1 eV per atom too far below white tin, the metal (against the real difference in Mehl et al., arXiv:2010.07168). So a metal's formation energy can be about 0.1 eV too high for each Sn atom, as our fit to measured intermetallics also finds, with a wide scatter. That changes its energy above the hull only where elemental Sn is a competing phase."], "values": {"unscreened_plasma_energy_of_free_electrons_eV": 2.46, "least_unscreened_plasma_energy_over_polarisations_eV": 1.77, "polarisation_of_plasmon_and_onset": "across c", "lowest_plasmon_eV": 11.7, "interband_onset_eV": null, "reflectance_percent": {"450 nm": 61, "550 nm": 59, "633 nm": 52, "650 nm": 51}, "permittivity_at_633_nm": {"ε1": 19, "ε2": 23}, "interband_ε2": {"0.5 eV": 16, "0.75 eV": 8.0, "1 eV": 7.3, "1.25 eV": 11, "1.5 eV": 19, "2 eV": 24, "3 eV": 19, "5 eV": 5.1}, "colour_CIELAB": {"L*": 81, "a*": -3, "b*": -3, "C*": 4}, "sunlight_absorbed_by_an_opaque_piece_percent": 48, "daylight_through_a_10_nm_film_percent": 13, "width_of_hyperbolic_range_eV": 0.0, "absorption_of_a_small_sphere_in_water_um2_per_um3": {"400 to 700 nm": 9.2, "700 to 1350 nm": 2.5}, "mean_interband_ε2_from_800_to_2500_nm": 11}, "structure": {"cell": {"a": 4.792, "c": 7.962}, "sites": [["Sr", "1a", 0, 0, 0], ["In", "2d", "1/3", "2/3", 0.3634], ["Sn", "2d", "1/3", "2/3", 0.7491]], "relaxed_in": "r²SCAN", "starting_structure": "a calculated one from the Alexandria database"}, "ground_state": {"method": "r²SCAN", "program": "dft", "energy_above_hull_meV_per_atom": 8, "magnetic_order": "none"}, "notes_on_the_results": {"notes": ["The free electrons' plasma energy is 2.46 eV (2.7 across c and 1.8 along c). The plasmon is given for light polarised across c, where the crystal conducts best. That polarisation's ε₁ first rises through zero at 0.69 eV, but with an ε₂ of 12 that is too damped to count as a plasmon. The lowest zero that is sharp, or has little loss, is the plasmon at 11.70 eV.", "Up to 8 eV, the mean ε₂ of the transitions between bands has a local peak of 35 at 2.2 eV. For light polarised across c, the ε₂ of the transitions between bands is already over 1 at 0.3 eV, the lowest energy that is looked at, so no onset is given. A clear window, in which it stays under 1 just above the plasmon, is looked for only where the plasmon lies under 5 eV.", "The absorption of a small sphere of it in water has no strong, clear peak between 0.5 and 5 eV, but rises to 79 μm² per μm³ by 5 eV. The sphere's plasmon needs ε₁ near −3.5 and a small ε₂.", "From 0.34 eV to 0.69 eV, ε₁ is negative for one polarisation and positive for another, and that is the widest of several such stretches. But to count as hyperbolic it has to be larger in size than ε₂ in both, and no such range is 0.05 eV wide. Within that stretch it comes nearest at 0.44 eV, where ε is −17 + 28i across c and 8.1 + 14i along c."]}, "run_times": {"this_property": ["r²SCAN single point with independent-particle optics (5 atoms, 450 k-points, 48 empty bands): 7.2 min on 4 vCPUs (AMD EPYC)."]}}